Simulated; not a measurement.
{"formula": "Sr4CaAu2O8", "space_group": "I4/mmm", "property": "orbital make-up of the electronic states", "method": {"name": "r²SCAN, with Löwdin's projections of the states", "program": "our DFT code", "known_error": "In our tests on 61 crystals, our DFT code and VASP agreed within 0.05 eV on a centre and 1 point on a share nine times in ten, but another choice of orbitals often changes a share by 10 to 60% of itself, and typically moves a centre by 0.1 eV, or by 0.3 for an early metal's d and 0.7 for a metal's p."}, "notes": ["Our DFT code projects the states on free atoms' orbitals, made orthogonal by Löwdin's method, and our own script averages over energy, so counts and shares are approximate.", "A shell's centre is the mean energy of the middle 80% of its filled states, over all its element's atoms, and its marks are the means around their 10% and 90% points. Its count includes its share of the bonds, so a formally empty shell has one too.", "What a shell has below the lowest energy that is counted, as in the 2s bands of N, O and F, is left out, so its count can be short.", "Energies are from the valence-band top, and states are counted down to −12 eV. A shell may have gaps between its marks, so its centre is a mean and needn't be a level. Weight in a distant band can pull a mark far out, and the centre too.", "The shares of the highest filled and the lowest empty state are means over any states that are degenerate with them. Those within 0.3 eV can differ, since a flatter band nearby can outweigh that state.", "The rest of the states lies in shells that aren't named, such as most elements' outer s, or in no orbital, as between the atoms. Most metals' empty p shells aren't projected on, so their neighbours' counts and shares take in part of that weight.", "The empty d shells of Sr and Ca are projected on for the shares, and not for the counts.", "The d shells of Sr and Ca are wide enough to take in part of the neighbours' states, so their weight in the filled states can be too high.", "These states are calculated without spin–orbit coupling, which would split Au 5d.", "The remaining notes are on the crystal's structure and ground state.", "In our tests on compounds of Rh, Ir, Pd, Pt or Au with oxygen or a halogen, the gap in r²SCAN was typically 30 to 50% narrower than HSE06's, which may itself be too wide."], "structure": {"cell": {"a": 8.222, "c": 6.491}, "sites": [["Sr", "8h", 0.2765, 0.2765, 0], ["Ca", "2a", 0, 0, 0], ["Au", "4d", 0, 0.5, 0.25], ["O", "16n", 0, 0.2533, 0.2351]], "relaxed_in": "r²SCAN", "starting_structure": "a calculated one, made by putting other elements into a structure from the Materials Project or the Crystallography Open Database and relaxing it with the learned potential PET-OMat"}, "values": {"filled_shells": {"Au 5d": {"electrons_per_atom": 8.8, "centre_eV": -4.4, "lower_mark_eV": -5.7, "upper_mark_eV": -1.0}, "O 2p": {"electrons_per_atom": 5.2, "centre_eV": -2.07, "lower_mark_eV": -5.0, "upper_mark_eV": -0.6}}, "shares_within_0.3_eV_of_the_valence_band_top_percent": {"O 2p": 76, "Au 5d": 19, "Sr 4d": 2, "the rest": 2}, "shares_within_0.3_eV_of_the_conduction_band_bottom_percent": {"O 2p": 40, "Au 5d": 37, "Ca 3d": 4, "Sr 4d": 3, "the rest": 16}, "shares_of_the_highest_filled_state_percent": {"O 2p": 76, "Au 5d": 21, "the rest": 2}, "shares_of_the_lowest_empty_state_percent": {"Au 5d": 38, "O 2p": 37, "Ca 3d": 5, "Sr 4d": 2, "the rest": 19}}, "ground_state": {"method": "r²SCAN", "program": "our DFT code", "energy_above_hull_meV_per_atom": 42, "magnetic_order": "none"}, "run_times": {"this_property": ["Our DFT code, r²SCAN single point with density of states, 2 runs (15 atoms, 5×5×5 k-mesh, 11×11×11 k-mesh for the density of states): 15 to 16 s each on 16 vCPUs (AMD EPYC).", "Of these, the runs added for the analysis of the shells (methods run: r²SCAN) used 4.3 vCPU-minutes.", "Of these, the runs added for the analysis of the band edges (methods run: r²SCAN) used 4.0 vCPU-minutes.", "A calculation may also rest on runs that weren't added for it."]}}